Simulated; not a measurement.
{"formula": "CoCrPaO6", "space_group": "P-1", "property": "electric field gradients and quadrupole couplings", "method": {"name": "r²SCAN+U (U = 2.3 eV on Co and 1 eV on Cr)", "program": "dft", "known_error": "In our tests on 74 crystals, none a known magnet or with a U, 83 quadrupole couplings lay typically 10% from the measured ones, but small ones can be far off, and in four salts with nearly degenerate d orbitals Fe's Mössbauer splittings were mostly 1.6 to 3 times too large."}, "notes": ["The gradients are for atoms at rest. Vzz is the tensor's principal value of largest size. A coupling is the size of eQVzz/h, for the isotope's tabulated quadrupole moment Q (Stone, IAEA, INDC(NDS)-0833, 2021). A site's number counts its element's sites in the structure's order.", "Spin–orbit coupling is left out, which can move the gradients at and beside Pa. In our tests it moved some heavy elements' by next to nothing, and Bi's in Bi₂Se₃ by over half.", "The gradients are those of the magnetic state, whose order, uneven filling of the orbitals or slight distortion can give a site a gradient or an asymmetry that the structure's symmetry forbids. Where it makes a site's atoms differ, the largest is given. An NQR line leaves out the hyperfine field of that order, which would split it.", "The remaining notes are on the crystal's structure and ground state.", "Few compounds of Pa have been made, so a missing competing phase is likelier than usual.", "In our tests on oxides, the gap in r²SCAN with a U missed measured ones by 0.5 eV on average, and was about as often too wide as too narrow.", "r²SCAN+U can choose the wrong magnetic order, or give one to a crystal that really has none.", "With a U, an order of the d orbitals can distort a crystal far more than it really does."], "caution": "Some of these results are doubtful; see the notes after them.", "structure": {"cell": {"a": 5.08, "b": 5.466, "c": 8.931, "alpha": 94.44, "beta": 101.85, "gamma": 112.57}, "sites": [["Co", "1a", 0, 0, 0], ["Co", "1h", 0.5, 0.5, 0.5], ["Cr", "2i", 0.0258, 0.6395, 0.2265], ["Pa", "2i", 0.283, 0.9424, 0.6649], ["O", "2i", 0.0011, 0.6406, 0.8636], ["O", "2i", 0.1518, 0.1525, 0.4189], ["O", "2i", 0.2177, 0.2064, 0.8532], ["O", "2i", 0.246, 0.53, 0.6622], ["O", "2i", 0.3056, 0.9229, 0.1601], ["O", "2i", 0.3257, 0.7447, 0.4046]], "relaxed_in": "r²SCAN+U (U = 2.3 eV on Co and 1 eV on Cr)", "starting_structure": "a calculated one from the Alexandria database"}, "values": {"sites": {"Co1": {"Vzz_1e21_V_per_m2": 8.3, "asymmetry": 0.07, "Vzz_axis": "at 70° to its shortest bond (to O)", "isotope": "59Co", "quadrupole_coupling_size_MHz": 84.3, "highest_NQR_line_MHz": 18.1}, "Co2": {"Vzz_1e21_V_per_m2": 11.0, "asymmetry": 0.13, "Vzz_axis": "at 70° to its shortest bond (to O)", "isotope": "59Co", "quadrupole_coupling_size_MHz": 111, "highest_NQR_line_MHz": 23.8}, "Cr": {"Vzz_1e21_V_per_m2": 10.9, "asymmetry": 0.14, "isotope": "53Cr", "quadrupole_coupling_size_MHz": 39.7, "highest_NQR_line_MHz": 19.9}, "Pa": {"Vzz_1e21_V_per_m2": null}, "O1": {"Vzz_1e21_V_per_m2": -3.72, "asymmetry": 0.61, "isotope": "17O", "quadrupole_coupling_size_MHz": 2.3, "highest_NQR_line_MHz": 0.649}, "O2": {"Vzz_1e21_V_per_m2": 2.31, "asymmetry": 0.76, "isotope": "17O", "quadrupole_coupling_size_MHz": 1.43, "highest_NQR_line_MHz": 0.394}, "O3": {"Vzz_1e21_V_per_m2": 5.52, "asymmetry": 0.95, "isotope": "17O", "quadrupole_coupling_size_MHz": 3.42, "highest_NQR_line_MHz": 0.912}, "O4": {"Vzz_1e21_V_per_m2": -6.34, "asymmetry": 0.94, "isotope": "17O", "quadrupole_coupling_size_MHz": 3.93, "highest_NQR_line_MHz": 1.05}, "O5": {"Vzz_1e21_V_per_m2": 4.01, "asymmetry": 0.77, "isotope": "17O", "quadrupole_coupling_size_MHz": 2.48, "highest_NQR_line_MHz": 0.682}, "O6": {"Vzz_1e21_V_per_m2": 5.73, "asymmetry": 0.7, "isotope": "17O", "quadrupole_coupling_size_MHz": 3.55, "highest_NQR_line_MHz": 0.987}}}, "ground_state": {"method": "r²SCAN+U", "program": "dft", "energy_above_hull_meV_per_atom": 169, "magnetic_order": "ferromagnetic", "kind_of_order_is_decided_in_this_method": false}, "notes_on_the_results": {"notes": ["In 10²¹ V/m², Vzz comes out as −57.8 (asymmetry 0.70) at Pa. That isn't given as a value, since the f shell may be partly filled, and this calculation can't be relied on for which of its orbitals are filled.", "By Löwdin's projections, Co1's d orbitals hold 7.19 electrons, and dxy + dx²−y² − (dxz + dyz)/2 − dz² is +0.13, with z along the axis of Vzz; Co2's d orbitals hold 7.20 electrons, and dxy + dx²−y² − (dxz + dyz)/2 − dz² is +0.23, with z along the axis of Vzz. These counts move charge from anions to cations, so they compare only between sites with like neighbours, and to about 0.03 electron. A positive imbalance makes Vzz more positive, but uneven p orbitals, which aren't counted, often outweigh it.", "Where the asymmetry is near 1, Vzz's sign and axis say little.", "The remaining notes are on the crystal's structure and ground state.", "The crystal's relaxation began in space group P-31c with 18 atoms in the primitive cell, and didn't keep that symmetry.", "The magnetic order is undecided, since an order that lay near or below parallel spins in rougher runs has no final run on this structure.", "The electrons with a U may settle in several states, and this is the lowest that a search found in this cell."]}, "run_times": {"this_property": ["r²SCAN+U single point with electric field gradients (36 atoms, 96 k-points, spin-polarised): 3.8 min on 16 vCPUs (Intel Xeon).", "r²SCAN+U single point (36 atoms, 96 k-points, spin-polarised): 3.7 min on 16 vCPUs (Intel Xeon).", "Together these used 2.0 vCPU-hours."]}}